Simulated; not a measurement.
{"material": "amorphous HfSiO₄", "defect": "interstitial F", "method": "These results are calculated by density functional theory, in the hybrid HSE06 unless a key names another functional. The film is modelled by 6 periodic cells, with no surface, which were chosen from 8 for a low energy, a wide gap and few dangling bonds. First the learned potential PET-MAD-S 1.6 quenched them from the melt at about 70 K/ps, with springs to keep hot anions from pairing. r²SCAN then aged each by keeping whichever of over 100 local disturbances lowered it, and r²SCAN+rVV10 relaxed it to zero stress. Plain r²SCAN then relaxed its atoms once more. Each site is a random hollow of a cell. The film only relaxes about the defect, and isn't melted or annealed with it, so an impurity that was there during growth may be bonded otherwise. The search can move the defect by a bond or more, and to another place at each charge. Our plane-wave PAW DFT code relaxed each charge at fixed volume and spin, first in r²SCAN (500 eV) from distorted starts and from the neighbouring charges' structures, and then in HSE06 (450 eV) from the best of those, at Γ. Spin–orbit coupling and zero-point motion are left out. Charged cells have Kumagai and Oba's correction, and vertical levels that of Gake et al., both in our own code, with the film's dielectric constants from perturbation theory in r²SCAN, at Γ in one to three of its cells.", "known_error": "In our tests, mostly on vacancies, H and main-group guests in oxides and nitrides, a site's thermodynamic level in HSE06 moved by 0.05 eV in VASP at the same structures (root mean square), by 0.2 in a cell four times as large, and by 0.2 with 60% more starts, which moved a mean of six sites by 0.1. Most hardly moved, and a few by 1 eV or more. Those starts moved HSE06's vertical levels by 0.4 eV, and formation energies in both HSE06 and r²SCAN by 0.2, apart from two sites in Si₃N₄. Where we compared them, HSE06's gaps of such cells lay from about 1.5 eV under measured ones (SiO₂ and AlN) to about 1 over (Nb₂O₅), so whether a level near an edge is in a real film's gap isn't settled.", "check_against_measurements": "In HSE06, eleven vertical levels in amorphous oxides were 0.9 eV from measured absorption, photoemission and detrapping energies (root mean square), which misses our bar of 0.6, though an absorption also has the attraction that these leave out. The error in a change was 1.2 eV, against 2.1 for predicting none. HSE06's thermodynamic levels in two silicate glasses failed against redox potentials in melts: under 80% of pairs were in order, and changes were worse than predicting none. A melt compensates each charge and these cells don't, and the errors follow the defect's charge, by about 1 eV for each unit.", "definitions": "A level is the Fermi level at which two relaxed charges are equal in energy, whatever barrier lies between them. A vertical level keeps the atoms of its first charge, and has no attraction between electron and hole. Each method's edges are its own highest filled and lowest empty levels of the same cell with nothing added. They can be tail states, and they and the film's own traps can lie on the miscoordinated atoms that a fast quench leaves. U is the level at which a charge gains an electron less that at which it loses one. It is given only at sites where every carrier is on or beside the defect, so its mean needn't be the difference of the mean levels. A carrier counts as spread if under about half of it lies in a sphere of 15 atoms' volume. So small a cell can't hold a shallow, hydrogen-like state. A state with no unpaired electron is spin-restricted. Each method has its own state of each charge, which is the lowest that it found, except that one with a spread carrier has to be 0.7 eV lower to count, and one with a carrier trapped elsewhere 0.5 eV. Charges that weren't tried can be lower, as the film itself can trap further carriers. A bond is any contact within 0.45 Å of the covalent radii's sum that no third atom bridges at over 80°. Formation energies have the Fermi level at the method's own valence edge, and exchange atoms with F₂ molecules. They leave out what the glass itself gained, where undoing the defect shows a gain.", "charges_tried": ["0", "−1"], "sites": 6, "levels": [{"charges": "0/−1", "above_valence_edge_in_hse06_ev": {"mean": 1.01, "standard_deviation": 0.22, "sites": 6}, "below_conduction_edge_in_hse06_ev": {"mean": 4.93, "standard_deviation": 0.26, "sites": 6}, "above_valence_edge_by_site_in_hse06_ev": [0.97, 0.58, 1.08, 1.17, 1.17, 1.07], "above_valence_edge_where_all_carriers_are_on_or_beside_the_defect_in_hse06_ev": {"mean": 0.88, "standard_deviation": 0.27, "sites": 3}, "above_valence_edge_in_r2scan_ev": {"mean": 0.25, "standard_deviation": 0.3, "sites": 6}, "notes_on_hse06": ["At 3 of the 6 sites a carrier lies mainly on the film's atoms beyond the defect's first neighbours at charge 0, in a trap that the film has anyway or that the defect made.", "At 2 of the 6 sites the spin changes on the atoms beside the F, and hardly on the F itself."]}], "vertical_levels": [{"from_charge": "0", "to_charge": "−1", "above_valence_edge_in_hse06_ev": {"mean": 2.81, "standard_deviation": 0.11, "sites": 3}, "below_conduction_edge_in_hse06_ev": {"mean": 3.17, "standard_deviation": 0.06, "sites": 3}, "above_valence_edge_by_site_in_hse06_ev": [2.69, 2.9, 2.83, null, null, null], "notes_on_hse06": ["At 3 of the 6 sites there is no value, as a carrier lay away from the defect, the orbital nearest the gap wasn't the defect's, the changed state wasn't found on it, or a calculation failed. The mean leaves such sites out."]}, {"from_charge": "−1", "to_charge": "0", "above_valence_edge_in_hse06_ev": {"mean": 0.02, "sites": 1}, "below_conduction_edge_in_hse06_ev": {"mean": 6.02, "sites": 1}, "above_valence_edge_by_site_in_hse06_ev": [null, null, 0.02, null, null, null], "notes_on_hse06": ["At 5 of the 6 sites there is no value, as a carrier lay away from the defect, the orbital nearest the gap wasn't the defect's, the changed state wasn't found on it, or a calculation failed. The mean leaves such sites out."]}], "states_in_hse06": [{"charge": "0", "sites_by_where_its_carriers_lie": {"on or beside the defect": 3, "some trapped elsewhere in the film": 3}, "sites_where_it_is_the_lowest_of_the_charges_tried_somewhere_in_the_gap": 6, "sites_by_unpaired_electrons": {"1": 6}, "sites_by_element_with_most_spin": {"O": 6}, "the_guests_spin_and_bonds_are_of": "the 3 of these sites with no carrier elsewhere", "spin_on_the_added_F_where_the_state_has_unpaired_electrons": {"mean": 0.1, "standard_deviation": 0.15, "sites": 3}, "bonds_of_the_added_F": {"Hf": {"mean_number": 1.0, "mean_length_angstrom": 2.13}, "Si": {"mean_number": 0.3, "mean_length_angstrom": 1.59}}, "formation_energy_in_hse06_ev": {"mean": -0.8, "standard_deviation": 0.36, "sites": 6}, "formation_energy_in_r2scan_ev": {"mean": -1.07, "standard_deviation": 0.35, "sites": 6}}, {"charge": "−1", "sites_where_it_is_the_lowest_of_the_charges_tried_somewhere_in_the_gap": 6, "sites_by_unpaired_electrons": {"0": 6}, "bonds_of_the_added_F": {"Hf": {"mean_number": 0.8, "mean_length_angstrom": 2.08}, "Si": {"mean_number": 0.5, "mean_length_angstrom": 1.65}}, "formation_energy_in_hse06_ev": {"mean": 0.2, "standard_deviation": 0.16, "sites": 6}, "formation_energy_in_r2scan_ev": {"mean": -0.82, "standard_deviation": 0.16, "sites": 6}}], "film": {"cells": 6, "atoms_in_a_cell": {"Hf": 18, "O": 72, "Si": 18}, "atoms_of_all_its_cells_by_number_of_bonds_in_r2scan": {"Hf": {"5": 20, "6": 59, "7": 25, "8": 4}, "O": {"2": 219, "3": 196, "4": 17}, "Si": {"4": 107, "5": 1}}, "density_in_r2scan_rvv10_g_per_cm3": 5.42, "static_dielectric_constant_in_r2scan": 9.19, "electronic_dielectric_constant_in_r2scan": 3.09, "gap_in_hse06_ev": 5.94, "gap_in_r2scan_ev": 4.77, "cells_found_to_trap_one_hole_stably_with_nothing_added_in_hse06": "6 of 6", "level_of_that_hole_above_valence_edge_in_hse06_ev": {"mean": 0.82, "standard_deviation": 0.19, "sites": 6}, "cells_found_to_trap_one_electron_stably_with_nothing_added_in_hse06": "6 of 6", "level_of_that_electron_above_valence_edge_in_hse06_ev": {"mean": 5.36, "standard_deviation": 0.13, "sites": 6}}, "run_times": ["a batch of r²SCAN relaxations in our DFT code, 63 runs (108 to 109 atoms): 13 to 1,461 s each on 16 vCPUs (AMD EPYC).", "a batch of HSE06 relaxations in our DFT code, 26 runs (2 to 109 atoms): 12 to 1,043 s each on 16 vCPUs (AMD EPYC).", "a batch of HSE06 single points in our DFT code, 3 runs (109 atoms): 47 to 182 s each on 16 vCPUs (AMD EPYC)."]}